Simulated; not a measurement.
{"material": "amorphous SiO₂/largely crystalline HfO₂ with an oxide layer of 75% Nd and 25% Dy", "family": "dipole layers between amorphous silica and largely crystalline hafnia", "design": {"dopant": "Dy", "codopant": "Nd", "share": 75}, "added_cations_1e14_per_cm2": {"Dy": 1.81, "Nd": 5.44}, "method": "Learned potentials made this structure. NEP89 quenched the two films, and PET-MAD relaxed them, and then, with every mass set to 25 u, melted the middle of the stack at 5000 K, held it at 3200 K for 4.5 ps, cooled it to 1400 K in 9 ps and then to 100 K, and relaxed it. r²SCAN in our DFT code at 500 eV (PAW, Γ point, dipole correction) then relaxed it for up to 12 steps, towards 0.12 eV/Å. Atoms tagged 0 stayed where the potentials put them, and those tagged 2 moved as one body. The undoped stacks' and crystalline oxides' values were calculated beforehand in our DFT code, with the same PAW files. A threshold shift is the vacuum step of a blank, which is the same stack with a layer of HfO₂, less this stack's. The learned potential is poor for open 4f shells, so it melted Y in place of Dy, and only the DFT relaxation tells the two apart. There Dy is trivalent, with its 4f electrons held in the core, so their levels are left out of the gap. The learned potential is poor for open 4f shells, so it melted La in place of Nd, and only the DFT relaxation tells the two apart. There Nd is trivalent, with its 4f electrons held in the core, so their levels are left out of the gap.", "check_against_measurements": "This method missed its check: for six elements, differences between mean shifts were 0.32 V off, where 0.25 was allowed and predicting no change gives 0.44. That supports a large change's direction, and not its size. The other quantities are unchecked. Measured with Dy alone, in other stacks: about −0.25 V from a 1 nm cap, of which an unknown share reached the interface (Van Elshocht et al., Journal of Vacuum Science and Technology B 27, 209, 2009). No measured shift was compared for Nd.", "limits": "There is no silicon channel, gate metal or fixed charge, and the layer was put at the interface by hand. The potentials have no explicit long-range electrostatics. PET-MAD's energies favour large dipoles more than r²SCAN's do, so it probably exaggerates differences between layers. The slab's free faces can set its gap. The melt's height is fixed by an assumed volume for each oxide, which the added thickness mostly repeats.", "note": "This is one small glass. Its step scatters from glass to glass by 0.6 to 1.2 V, depending on the layer, so only the mean of many is a prediction. A state's shares are as our DFT code divides it among the atoms, and another division would give other shares.", "caution": "Some of these results are doubtful; see the notes after them.", "zero_of_the_shifts": "The blank only adds HfO₂ to HfO₂, which should shift nothing, yet its vacuum step lies 0.26 ± 0.05 V from that of the stack with no layer, for an unknown cause. So the zero of these shifts is unsure by about that much, and those from the blank were mostly more negative than the measured ones.", "threshold_shift_of_all_cells_V": {"mean": -0.584, "standard_error": 0.072, "cells": 128, "mean_from_the_stack_with_no_layer": -0.319}, "r2SCAN": {"vacuum_step_hafnia_less_silica_eV": -0.815, "slab_gap_eV": 4.316, "highest_filled_state_shares": {"Si": 0.0, "O": 0.96, "Hf": 0.04, "Nd": 0.0, "Dy": 0.0}, "lowest_empty_state_shares": {"Si": 0.0, "O": 0.42, "Hf": 0.54, "Nd": 0.03, "Dy": 0.0}, "threshold_shift_V": -0.969, "largest_force_left_eV_per_angstrom": 0.147, "dopants": {"Dy": {"effective_coordination_number": 5.27, "oxygen_bond_angstrom": 2.258, "share_of_its_oxygens_on_Si": 0.67, "share_of_its_oxygens_on_Hf": 0.44}, "Nd": {"effective_coordination_number": 5.14, "oxygen_bond_angstrom": 2.375, "share_of_its_oxygens_on_Si": 0.3, "share_of_its_oxygens_on_Hf": 0.7}}, "Si_O_Si_bridges": 40, "oxygens_on_one_Si": 16, "O_O_bonds": 0}, "structure_from_the_learned_potentials": {"cell_angstrom": [10.5, 10.5, 30.0], "elements": "Si Si Si O O Si O Si O O O O O Si O Si O Si O O O Si O O Si O O O O O Si Si Si O Si Si O Si O O O O Si O Si O O O O O Si Si O O O Si Si O O O Si O O Si O O O O O O O O O O Hf O Hf Hf Hf O O Hf O O O O O O Hf Hf O Hf Hf O O Hf Hf O O Hf Hf Hf O O O Hf O Hf O Hf Hf O O O O O Hf O O Hf O O O O O O O O O O Hf O O O O O Hf O O Hf O O O Hf Nd O O O O O Dy O O O O Nd Nd Nd Nd O Nd O O Dy", "tags": "01111111100001010101110111110010001100111110011111000000000100001001011121112222112112211221212212122121211122121112112211112121121122212122222111111111111111111111", "positions_angstrom": [[6.223, 4.49, 6.819], [5.918, 4.373, 9.882], [9.491, 1.96, 10.903], [4.496, 1.154, 10.717], [8.091, 7.716, 11.004], [1.183, 5.735, 10.608], [1.187, 4.846, 9.296], [9.498, 7.37, 11.76], [9.32, 7.033, 13.303], [4.187, 0.811, 6.168], [7.568, 8.087, 6.27], [6.368, 3.982, 8.347], [7.666, 4.291, 6.071], [4.183, 8.369, 11.999], [9.73, 7.758, 7.751], [5.95, 1.625, 11.458], [4.166, 2.169, 8.362], [1.992, 1.399, 15.655], [9.373, 4.705, 8.005], [3.098, 1.692, 16.876], [5.342, 9.977, 16.311], [6.333, 0.166, 17.407], [4.89, 8.663, 6.623], [5.707, 1.349, 18.365], [9.367, 2.424, 13.808], [6.675, 5.743, 10.322], [4.538, 9.246, 13.279], [0.403, 1.22, 11.129], [3.679, 10.112, 8.462], [10.27, 10.38, 7.479], [7.542, 0.238, 9.546], [9.988, 9.17, 8.492], [6.169, 7.696, 7.079], [6.127, 0.39, 8.644], [6.677, 7.377, 10.247], [3.74, 5.242, 11.805], [9.416, 6.224, 5.721], [9.2, 7.764, 6.216], [9.831, 3.492, 10.439], [2.082, 4.913, 11.73], [10.181, 6.055, 11.063], [0.157, 8.528, 11.517], [1.502, 8.553, 10.57], [8.571, 9.499, 9.17], [10.389, 3.931, 9.018], [4.366, 4.78, 10.346], [8.59, 1.48, 9.621], [8.704, 2.11, 12.316], [2.017, 7.044, 10.272], [0.338, 3.15, 13.535], [9.216, 4.729, 6.375], [3.746, 9.859, 6.842], [6.428, 7.874, 8.702], [5.076, 3.48, 6.213], [2.205, 9.547, 6.301], [0.645, 10.102, 6.145], [0.906, 2.618, 6.476], [0.977, 9.071, 9.112], [0.717, 1.18, 5.673], [5.466, 8.166, 10.996], [3.995, 2.358, 6.742], [5.842, 6.102, 6.78], [2.51, 2.918, 6.35], [4.596, 0.791, 9.125], [6.332, 3.063, 10.763], [0.59, 2.769, 8.096], [10.373, 3.712, 5.799], [2.848, 9.141, 11.289], [10.183, 8.895, 5.45], [8.156, 8.678, 15.402], [6.909, 0.351, 11.065], [4.17, 4.196, 12.929], [9.734, 4.548, 22.728], [4.027, 4.543, 15.881], [1.241, 1.605, 18.19], [6.264, 4.169, 17.978], [0.985, 0.412, 23.021], [6.234, 8.321, 24.118], [2.73, 3.074, 24.12], [6.234, 9.795, 22.728], [2.665, 1.926, 19.67], [9.618, 3.989, 20.473], [6.233, 1.822, 22.535], [1.04, 0.068, 20.98], [4.261, 5.537, 20.855], [4.482, 1.778, 24.493], [0.984, 1.783, 24.493], [4.727, 0.33, 20.903], [6.274, 1.671, 20.337], [9.733, 3.076, 24.12], [2.735, 9.798, 22.734], [9.681, 6.929, 18.341], [6.23, 3.073, 24.119], [8.052, 6.685, 17.228], [0.984, 7.031, 24.493], [9.737, 8.325, 24.122], [9.304, 10.212, 16.042], [2.734, 1.825, 22.534], [2.762, 1.53, 14.238], [4.483, 0.411, 23.019], [4.481, 5.659, 23.013], [8.625, 6.713, 15.152], [6.237, 7.071, 22.531], [6.69, 9.388, 18.36], [7.979, 1.778, 24.491], [1.779, 8.484, 16.935], [8.862, 8.0, 19.728], [2.856, 10.302, 20.268], [7.984, 7.028, 24.486], [0.983, 5.664, 23.017], [6.204, 4.843, 19.917], [0.98, 4.225, 24.546], [5.607, 6.655, 19.033], [10.469, 2.522, 19.423], [4.997, 3.222, 20.436], [4.482, 4.219, 24.541], [2.92, 3.77, 20.529], [1.068, 4.678, 20.883], [9.74, 1.827, 22.536], [2.734, 8.323, 24.12], [10.222, 8.55, 17.115], [9.945, 5.348, 15.958], [9.58, 4.939, 18.752], [7.676, 0.24, 20.864], [7.982, 4.22, 24.542], [1.381, 7.134, 18.57], [9.736, 9.797, 22.733], [7.907, 5.42, 20.887], [1.429, 10.379, 15.876], [6.233, 4.545, 22.728], [3.371, 6.733, 19.167], [1.69, 7.19, 15.472], [4.485, 7.026, 24.486], [2.732, 7.074, 22.533], [9.744, 7.077, 22.534], [1.943, 10.135, 18.495], [7.982, 5.66, 23.015], [3.197, 4.55, 18.685], [2.73, 4.547, 22.731], [7.983, 0.409, 23.02], [4.486, 9.468, 24.545], [7.982, 9.469, 24.545], [0.986, 9.473, 24.55], [4.548, 3.238, 17.239], [6.284, 8.508, 20.464], [5.742, 1.833, 13.018], [5.548, 2.387, 15.731], [7.718, 3.041, 19.993], [6.836, 5.912, 14.924], [9.987, 0.67, 17.747], [5.889, 3.958, 14.315], [0.933, 2.541, 16.266], [3.709, 8.458, 20.144], [3.651, 7.674, 17.425], [3.841, 6.776, 12.315], [8.571, 3.541, 17.052], [9.637, 10.122, 19.818], [1.632, 5.035, 15.236], [2.012, 2.349, 12.153], [8.275, 3.303, 14.659], [5.91, 7.539, 16.734], [7.67, 0.748, 16.687], [9.619, 0.995, 14.56], [4.819, 0.519, 14.507]]}, "structure_after_r2SCAN": {"cell_angstrom": [10.5, 10.5, 30.0], "elements": "Si Si Si O O Si O Si O O O O O Si O Si O Si O O O Si O O Si O O O O O Si Si Si O Si Si O Si O O O O Si O Si O O O O O Si Si O O O Si Si O O O Si O O Si O O O O O O O O O O Hf O Hf Hf Hf O O Hf O O O O O O Hf Hf O Hf Hf O O Hf Hf O O Hf Hf Hf O O O Hf O Hf O Hf Hf O O O O O Hf O O Hf O O O O O O O O O O Hf O O O O O Hf O O Hf O O O Hf Nd O O O O O Dy O O O O Nd Nd Nd Nd O Nd O O Dy", "tags": "01111111100001010101110111110010001100111110011111000000000100001001011121112222112112211221212212122121211122121112112211112121121122212122222111111111111111111111", "positions_angstrom": [[6.223, 4.49, 6.819], [5.921, 4.328, 9.891], [9.63, 1.871, 10.793], [4.486, 1.144, 10.717], [8.076, 7.687, 10.986], [1.172, 5.704, 10.565], [1.179, 4.866, 9.222], [9.492, 7.333, 11.714], [9.334, 6.948, 13.246], [4.187, 0.811, 6.168], [7.568, 8.087, 6.27], [6.368, 3.982, 8.347], [7.666, 4.291, 6.071], [4.176, 8.243, 11.991], [9.73, 7.758, 7.751], [5.961, 1.576, 11.453], [4.166, 2.169, 8.362], [2.216, 0.724, 15.452], [9.373, 4.705, 8.005], [3.574, 0.893, 16.379], [5.678, 9.454, 16.162], [6.603, -0.39, 17.316], [4.89, 8.663, 6.623], [5.84, 0.774, 18.201], [9.557, 1.989, 13.755], [6.654, 5.712, 10.308], [4.578, 9.051, 13.292], [0.588, 1.194, 10.849], [3.679, 10.112, 8.462], [10.27, 10.38, 7.479], [7.552, 0.24, 9.53], [9.988, 9.17, 8.492], [6.169, 7.696, 7.079], [6.127, 0.39, 8.644], [6.664, 7.344, 10.236], [3.663, 5.108, 11.796], [9.416, 6.224, 5.721], [9.2, 7.764, 6.216], [9.829, 3.46, 10.428], [2.023, 4.811, 11.657], [10.162, 6.035, 10.983], [0.144, 8.5, 11.498], [1.5, 8.528, 10.567], [8.571, 9.499, 9.17], [10.389, 3.931, 9.018], [4.364, 4.653, 10.369], [8.613, 1.463, 9.567], [8.921, 1.777, 12.24], [2.009, 7.019, 10.263], [0.542, 2.733, 13.529], [9.216, 4.729, 6.375], [3.746, 9.859, 6.842], [6.428, 7.874, 8.702], [5.076, 3.48, 6.213], [2.205, 9.547, 6.301], [0.645, 10.102, 6.145], [0.906, 2.618, 6.476], [0.977, 9.071, 9.112], [0.717, 1.18, 5.673], [5.442, 8.11, 10.968], [3.995, 2.358, 6.742], [5.842, 6.102, 6.78], [2.51, 2.918, 6.35], [4.596, 0.791, 9.125], [6.361, 3.023, 10.786], [0.59, 2.769, 8.096], [10.373, 3.712, 5.799], [2.859, 9.072, 11.304], [10.183, 8.895, 5.45], [8.114, 8.194, 15.461], [6.911, 0.316, 11.041], [3.98, 4.012, 12.929], [9.811, 3.865, 22.537], [4.031, 3.832, 15.755], [1.24, 0.866, 18.078], [6.237, 3.656, 17.942], [1.062, -0.27, 22.83], [6.311, 7.638, 23.927], [2.807, 2.392, 23.929], [6.311, 9.112, 22.538], [2.772, 1.318, 19.384], [9.695, 3.303, 20.248], [6.31, 1.14, 22.344], [1.161, -0.606, 20.736], [4.345, 4.897, 20.677], [4.559, 1.095, 24.302], [1.061, 1.1, 24.302], [4.832, -0.375, 20.69], [6.365, 1.059, 20.179], [9.81, 2.394, 23.929], [2.812, 9.115, 22.543], [10.037, 6.192, 18.022], [6.308, 2.39, 23.929], [8.218, 5.944, 17.123], [1.061, 6.348, 24.303], [9.814, 7.643, 23.931], [9.477, 9.625, 15.879], [2.811, 1.142, 22.344], [2.818, 1.035, 13.98], [4.56, -0.272, 22.829], [4.558, 4.976, 22.822], [8.887, 6.344, 15.086], [6.314, 6.388, 22.34], [6.892, 8.83, 18.306], [8.056, 1.095, 24.3], [2.008, 7.808, 16.528], [9.382, 7.309, 19.412], [2.966, 9.628, 20.008], [8.062, 6.345, 24.296], [1.06, 4.981, 22.826], [6.278, 4.251, 19.873], [1.057, 3.542, 24.356], [5.763, 6.101, 18.931], [10.433, 1.677, 19.305], [5.051, 2.56, 20.312], [4.559, 3.536, 24.35], [3.009, 3.132, 20.336], [1.144, 3.966, 20.681], [9.817, 1.144, 22.346], [2.811, 7.64, 23.929], [10.398, 7.639, 16.432], [10.183, 4.922, 15.82], [9.772, 4.228, 18.526], [7.708, -0.43, 20.716], [8.059, 3.538, 24.352], [1.626, 6.461, 18.165], [9.813, 9.115, 22.542], [8.043, 4.788, 20.712], [1.591, 9.724, 15.595], [6.31, 3.862, 22.537], [3.584, 6.091, 18.849], [2.1, 6.531, 15.104], [4.562, 6.343, 24.296], [2.809, 6.392, 22.342], [9.821, 6.394, 22.343], [2.274, 9.469, 18.197], [8.059, 4.977, 22.825], [3.339, 3.933, 18.504], [2.807, 3.864, 22.54], [8.06, -0.274, 22.829], [4.563, 8.785, 24.354], [8.059, 8.787, 24.355], [1.063, 8.79, 24.359], [4.655, 2.585, 17.167], [6.147, 7.976, 20.343], [5.718, 1.712, 13.012], [5.964, 2.1, 15.726], [7.758, 2.441, 19.882], [7.045, 5.403, 14.931], [10.271, -0.434, 17.675], [5.787, 3.683, 14.275], [1.256, 1.823, 16.255], [3.8, 7.771, 19.958], [3.909, 7.075, 17.15], [3.861, 6.637, 12.261], [8.297, 3.473, 16.758], [9.662, 9.437, 19.798], [1.792, 4.351, 15.058], [2.205, 2.09, 12.066], [8.489, 2.888, 14.561], [6.207, 7.102, 16.67], [7.971, 0.22, 16.706], [9.744, 0.517, 14.456], [4.994, 0.237, 14.563]]}, "notes_on_the_results": {"known_limit": "Where our DFT code holds a lanthanide's 4f shell in the core, it uses pslibrary's PAW files with an added f projector. That projector was set by agreement with VASP, so a repeat in VASP isn't wholly independent. "}, "run_times": ["melt and quench of 2 cells with the learned potential PET-MAD, 64 runs (164 atoms): 2,217 to 6,336 s each on 4 vCPUs (AMD EPYC, Intel Xeon).", "r²SCAN relaxation in our DFT code, 128 runs (164 atoms): 153 to 1,060 s each on 16 vCPUs (AMD EPYC, Intel Xeon).", "HSE06 single point in our DFT code, 4 runs (164 atoms): 430 to 1,171 s each on 16 vCPUs (AMD EPYC, Intel Xeon)."]}